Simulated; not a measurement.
{"formula": "Ga2Al4O9", "space_group": "P-3c1", "property": "large polarons", "method": {"name": "r²SCAN, by Fröhlich's model and Feynman's solution of it, from the band masses, the Born charges and the vibrations at Γ", "program": "dft", "known_error": "In our tests on six simple semiconductors and halides, the electrons' coupling lay within 20% of the value that follows from measurements in five (listed by Devreese, arXiv:cond-mat/0004497) and was half of it in CuCl (whose measured phonon we took from memory), and holes, edges of d or f bands and compounds of Pb, Bi or Po weren't tested."}, "notes": ["Masses are in electron masses, at the polar phonons' energy from each band edge, and α is the Fröhlich coupling. The model leaves out short-range forces, which can trap a carrier whatever its α.", "Here k is in the reciprocal vectors of the cell that is given.", "The remaining notes are on the crystal's structure and ground state.", "The gap in r²SCAN is typically 20 to 30% too narrow, by our tests."], "structure": {"cell": {"a": 4.835, "c": 13.152}, "sites": [["Ga", "4c", 0, 0, 0.1448], ["Al", "4d", "1/3", "2/3", 0.018], ["Al", "4d", "1/3", "2/3", 0.3142], ["O", "6f", 0.3159, 0, 0.25], ["O", "12g", 0.0275, 0.3713, 0.918]], "relaxed_in": "r²SCAN", "starting_structure": "a calculated one from the Alexandria database"}, "values": {"electron_frohlich_coupling": 1.56, "electron_polaron_binding_meV": 151, "electron_polaron_mass_m_e": 0.52, "hole_frohlich_coupling": 4.77, "hole_polaron_binding_meV": 489, "hole_polaron_mass_m_e": null, "mean_longitudinal_polar_phonon_meV": 95}, "ground_state": {"method": "r²SCAN", "program": "dft", "energy_above_hull_meV_per_atom": 14, "magnetic_order": "none"}, "notes_on_the_results": {"notes": ["ε∞ is 3.35 and ε₀ is 11.3, and 1/ε∞ − 1/ε₀, as a mean over directions, is 0.209. The longitudinal polar modes that screen most lie between 60 and 105 meV.", "Electrons, at Γ: the conductivity mass is 0.39, and α uses ⟨√m⟩² = 0.38. Summed over the polar modes, α is 1.56, and with a mean phonon of 95 meV the length √(ħ/2mω) is 10.3 Å. The polaron is bound by 151 meV, and its mass is 0.52.", "Holes, at a point near k = (0.11, 0.11, 0): the conductivity mass is 3.8, and α uses ⟨√m⟩² = 3.6. Summed over the polar modes, α is 4.77, and with a mean phonon of 95 meV the length √(ħ/2mω) is 3.3 Å. The polaron is bound by 489 meV, and its mass is 15. By direction and band, the masses run from about 1.2 to 8.8 or more, so one mass stands for them only roughly. So heavy a carrier, with so short a length, may really be a small polaron, which this model doesn't describe. By another interpolation of the bands, summed over the whole zone with any other valleys, the conductivity mass is about 3.5 instead, so the polaron's mass counts as no value.", "Each band within 0.12 eV of an edge is calculated out to 0.4 Å⁻¹ from it, and interpolated smoothly between the calculated directions. The conductivity mass is from the carriers' mean squared speed in those bands, by Boltzmann's weights. Their kT is set to two fifths of the phonons' energy, so that a parabolic band's current would be carried at that energy.", "For the coupling and the range of masses, a band is taken as a parabola in each direction, which understates α and the polaron's mass where it flattens further out. Where it doesn't reach the phonons' energy, the parabola is fitted where it comes nearest to that, and is rough. In the coupling, a split-off band counts by its Boltzmann factor at 300 K, or is left out if it's over 0.04 eV away and flat in some direction. A polaron's mass is the conductivity mass times the factor that Feynman's whole solution gives for the ellipsoid that best fits its band."]}, "run_times": {"this_property": ["r²SCAN DFPT Γ-point phonons, permittivity and Born charges with their ground state (30 atoms, 50 k-points, 50-point k-mesh for the density and further k-points of its own for the field's response): 38 s on 16 vCPUs (AMD EPYC).", "r²SCAN single point with band energies, 2 runs (30 atoms, 50 k-points): 8 s (bands at 56 k-points) and 15 s (bands at 197 k-points) on 16 vCPUs (AMD EPYC).", "r²SCAN single point with band energies (30 atoms, 50 k-points, bands at 1 k-point): 7 s on 4 vCPUs (AMD EPYC).", "Together these used 17 vCPU-minutes."]}}